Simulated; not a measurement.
{"formula": "Sr4In3Ga", "space_group": "Pmm2", "property": "plasma frequency and Fermi velocity", "method": {"name": "r²SCAN", "program": "The DFT code and BoltzTraP2 26.3.1", "known_error": "In our tests on 28 metals, its plasma frequencies missed the measured ones by 13% in the median and were mostly too high, most of all in the magnets Fe and FeSn, at 1.7 and 2.6 times the measured."}, "notes": ["BoltzTraP2 interpolated the bands from 360 irreducible k-points. The sums over the Fermi surface are at 300 K, without spin–orbit coupling. The plasma frequency is Drude's, unscreened. All electrons are taken to have one mean free path λ, which isn't calculated. Correlations that make electrons heavier are left out."], "structure": {"cell": {"a": 4.451, "b": 4.868, "c": 12.659}, "sites": [["Sr", "1a", 0, 0, 0], ["Sr", "1b", 0, 0.5, 0.282], ["Sr", "1c", 0.5, 0, 0.4947], ["Sr", "1d", 0.5, 0.5, 0.7941], ["In", "1a", 0, 0, 0.7145], ["In", "1b", 0, 0.5, 0.5724], ["In", "1c", 0.5, 0, 0.2078], ["Ga", "1d", 0.5, 0.5, 0.072]], "relaxed_in": "r²SCAN", "starting_structure": "a calculated one from the Alexandria database"}, "values": {"plasma_frequency_eV": 3.36, "rms_fermi_velocity_1e5_m_per_s": 5.45, "resistivity_times_mean_free_path_1e-16_ohm_m2": 25.9, "lowest_plasma_frequency_eV": 1.2, "highest_plasma_frequency_eV": 5.31, "resistivity_times_mean_free_path_along_best_axis_1e-16_ohm_m2": 11.4, "resistivity_times_mean_free_path_along_worst_axis_1e-16_ohm_m2": 109}, "ground_state": {"method": "r²SCAN", "program": "dft", "energy_above_hull_meV_per_atom": 23, "magnetic_order": "none"}, "notes_on_the_results": {"notes": ["The plasma frequency is 5.31 eV along a, 2.08 along b and 1.20 along c, with a root mean square of 3.36. On their own k-mesh, these sums have 0.50 states per eV and atom at the Fermi level.", "The resistivity times λ is 11.4 × 10⁻¹⁶ Ω m² along a, 52.8 along b and 109 along c, with a harmonic mean of 25.9."]}, "run_times": {"this_property": ["r²SCAN single point with band energies (8 atoms, 168 k-points, bands at 60 k-points): 43 s on 4 vCPUs (AMD EPYC).", "r²SCAN single point with band energies, 4 runs (8 atoms, 168 k-points): from 14 s (bands at 150 k-points) to 21 s (bands at 320 k-points) on 16 vCPUs (AMD EPYC), summing to 73 s.", "BoltzTraP2, band interpolation and Boltzmann transport, 3 runs (8 atoms, 6 bands): from 4 s (60 irreducible k-points) to 5 s (360 irreducible k-points) on 4 vCPUs (AMD EPYC), summing to 13 s.", "Together these used 23 vCPU-minutes."]}}